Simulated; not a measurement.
{"molecule": "Al(allyl)", "what": "The cross section and rate for the ionisation of (allyl)aluminium by electrons, with its polarisability, in the gas", "formula": "C3H5Al", "ligands": {"allyl": "allyl"}, "about": "Each species is calculated as one molecule in vacuum, in its lowest form found. Molecules are chosen to fill series, and some have never been made.", "series": ["The ions of M(allyl), in the gas", "The ions of AlX, in the gas", "The ions of Al(allyl)ₙ, in the gas", "The ions of Al(allyl)Meₙ, in the gas"], "method": {"structure": "The lowest form found of the neutral, a singlet, from starts that the learned potential OrbMol-v2 proposed. It was relaxed in ωB97X-D3(BJ), in PySCF.", "cross_section": "The binary-encounter-Bethe (BEB) model of Kim and Rudd (Phys. Rev. A 50, 3954), a formula with no fitted constant, on the binding and kinetic energies of Hartree–Fock orbitals from PySCF 2.15.1. Those are in def2-TZVP. The level with the largest share (96%) of the orbital that ωB97X-D3(BJ)'s ion lacks is moved to ωB97M-V's vertical ionisation energy, as is any that lies above that, and the others keep Hartree–Fock's energies, which are often too deep. The rates depend strongly on those levels, so they're rougher than the peak. It's the total over all the ions that a collision gives, but leaves out excitation followed by autoionisation. Orbitals of like energies are listed together. Atoms beyond Ne have that basis uncontracted, and SBKJC core potentials, after Huo and Kim (Chem. Phys. Lett. 319, 576). Ionisation from those cores is left out.", "on_G₀W₀'s_levels": "The same sum, on ωB97X-D3(BJ)'s orbitals in that basis, with their binding energies from PySCF's G₀W₀ (density-fitted, by analytic continuation), and with no level moved. Each estimates a band of the photoelectron spectrum, without spin–orbit coupling, though beyond about 20 eV a real band often breaks up into satellites. Levels that DFT puts deeper than 40 eV only keep DFT's energies, and are marked so. A level's make-up is Löwdin's, in the free atoms' orbitals.", "dipole_and_polarisability": "ωB97M-V without its VV10 term, in PySCF, with all electrons in x2c-TZVPPall and diffuse functions. The polarisability is the electronic part alone, from the dipole in small static fields."}, "checks_against_measurements": ["On 13 measured peak cross sections of main-group molecules (etchants, CO2 and halides of Si, Ga, Ge and Sn), BEB on Hartree–Fock's levels is off by a mean of 1.54 Å² (20.6%), and it misses the limits that were set beforehand (20% in values, 50% in their differences, and 85% of those with the right sign). Its mean signed error is -9.8%, and its largest is 3.71 Å². Its differences between related molecules are 38% off, and 10 of the 11 that are clearly not zero have the right sign. On those 13, BEB on G₀W₀'s levels is off by 22.7%, and misses the limits too. On 7 more (alcohols, oxides of nitrogen and C2H2), which are too few to judge, the two are off by 12.5% and 20.6%, or 16.1% and 19.5% with a rough value for SiMe4.", "The rates, and the cross sections away from the peak, aren't checked.", "On 240 measured photoelectron bands up to 20 eV, of 50 small closed-shell molecules with no metal (matched in order), G₀W₀ is off by a mean of 0.24 eV (1.6%) and at most 1.0 eV, which passes the limit of 3% that was set beforehand. On 58 measured first bands of closed shells, many with heavy atoms, G₀W₀ is off by a mean of 0.15 eV (1.3%) and at most 0.5 eV, which passes the limit of 3% that was set beforehand. Radicals' aren't checked.", "On 16 measured polarisabilities (of hydrides, halides, three metallocenes and OsO4), ωB97M-V is off by a mean of 0.31 Å³ (3.6%), which passes the limit of 6% that was set beforehand, as do its trends. It had no case like this one, so this counts as unchecked."], "vertical_ionisation_energy_eV": {"ωB97M-V": 8.16, "PBE0-D3(BJ)": 8.01, "r²SCAN-D4": 7.89, "B2GP-PLYP-D3(BJ)": 8.04, "CCSD(T)": 8.15}, "Hartree–Fock_orbitals_[binding_eV,kinetic_eV,electrons]": [[7.7, 11.7, 2, "moved to the ionisation energy"], [8.6, 24.9, 2], [13.8, 26.0, 2], [14.6, 24.7, 2], [14.8, 31.9, 2], [16.4, 31.6, 2], [18.1, 26.9, 2], [21.0, 31.9, 2], [25.2, 37.7, 2], [30.0, 38.2, 2], [305.8, 435.9, 6]], "BEB_cross_section_Å²": {"10 eV": 0.979, "12 eV": 2.08, "15 eV": 3.46, "20 eV": 5.87, "30 eV": 8.95, "50 eV": 11.0, "70 eV": 11.1, "100 eV": 10.4, "200 eV": 7.83, "500 eV": 4.43, "1000 eV": 2.64}, "its_peak": {"eV": 61, "Å²": 11.2}, "BEB_rate_coefficient_for_Maxwellian_electrons_m³_per_s": {"kT = 2 eV": {"value": 1e-15, "with_the_methods'_highest_and_lowest_ionisation_energies": [1e-15, 1.1e-15]}, "kT = 3 eV": {"value": 5.5e-15, "with_the_methods'_highest_and_lowest_ionisation_energies": [5.5e-15, 6e-15]}, "kT = 5 eV": {"value": 2.5e-14, "with_the_methods'_highest_and_lowest_ionisation_energies": [2.5e-14, 2.7e-14]}, "kT = 10 eV": {"value": 1e-13, "with_the_methods'_highest_and_lowest_ionisation_energies": [1e-13, 1e-13]}}, "on_G₀W₀'s_levels": {"G₀W₀_levels_[binding_eV,kinetic_eV,electrons,make-up]": [[8.2, 13.4, 2, "64% Al 3s"], [8.5, 26.1, 2, "82% C 2p"], [12.9, 29.1, 2, "56% C 2p, 35% H 1s"], [13.4, 22.7, 2, "74% C 2p"], [13.6, 33.0, 2, "67% C 2p, 31% H 1s"], [14.9, 31.7, 2, "71% C 2p, 25% H 1s"], [16.5, 27.3, 2, "65% C 2p, 27% H 1s"], [18.8, 32.2, 2, "38% C 2p, 33% H 1s"], [21.8, 38.5, 2, "48% C 2s, 24% C 2p"], [25.5, 38.7, 2, "65% C 2s"], [279.7, 435.4, 6, "99% C 1s", "DFT's"]], "BEB_cross_section_Å²": {"10 eV": 0.969, "12 eV": 2.03, "15 eV": 3.66, "20 eV": 6.39, "30 eV": 9.85, "50 eV": 12.0, "70 eV": 12.1, "100 eV": 11.3, "200 eV": 8.49, "500 eV": 4.78, "1000 eV": 2.85}, "its_peak": {"eV": 60, "Å²": 12.2}, "BEB_rate_coefficient_for_Maxwellian_electrons_m³_per_s": {"kT = 2 eV": 1e-15, "kT = 3 eV": 5.7e-15, "kT = 5 eV": 2.7e-14, "kT = 10 eV": 1.1e-13}, "agreement": "Its first level, at 8.15 eV, is within 1% of ωB97M-V's vertical ionisation energy. Its peak is 9% above that on Hartree–Fock's levels, and its rate at kT = 3 eV is 3% above theirs."}, "in_ωB97M-V": {"dipole_moment_D": 0.76, "mean_polarisability_Å³": 11.8}, "atoms_in_ωB97X-D3(BJ)_Å": "Al 0.000 0.000 0.000; C -0.264 1.918 1.154; C 0.552 1.092 1.934; C 1.672 0.419 1.423; H -1.194 2.302 1.553; H 0.183 2.520 0.363; H 0.103 0.674 2.835; H 2.192 -0.309 2.030; H 2.284 0.907 0.664", "run_times": ["ωB97X-D3(BJ) relaxations of a neutral species, with its vibrations, and its single points in four functionals and with spin–orbit coupling, and its ions at that structure, its Hartree–Fock orbitals and its dipole in small fields, in PySCF (9 atoms): 343 s on 4 vCPUs (AMD EPYC).", "ωB97X-D3(BJ) single points of a neutral and its cation, with the neutral's Hartree–Fock orbitals and G0W0 levels, in PySCF (9 atoms): 46 s on 4 vCPUs (Intel Xeon)."]}